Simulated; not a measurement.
{"formula": "Zr2Pt3Zn", "space_group": "P4mm", "property": "orbital make-up of the electronic states", "method": {"name": "r²SCAN, with Löwdin's projections of the states", "program": "our DFT code", "known_error": "In our tests on 61 crystals, our DFT code and VASP agreed within 0.05 eV on a centre and 1 point on a share nine times in ten, but another choice of orbitals often changes a share by 10 to 60% of itself, and typically moves a centre by 0.1 eV, or by 0.3 for an early metal's d and 0.7 for a metal's p."}, "notes": ["Our DFT code projects the states on free atoms' orbitals, made orthogonal by Löwdin's method, and our own script averages over energy, so counts and shares are approximate.", "A shell's centre is the mean energy of the middle 80% of its filled states, over all its element's atoms, and its marks are the means around their 10% and 90% points. Its count includes its share of the bonds, so a formally empty shell has one too.", "In our tests against measurement (in arXiv:1505.05245 and arXiv:2007.11150), r²SCAN put the d states of Zn and Cd 1.6 to 3.2 eV too high.", "Energies are from the Fermi level, and states are counted down to −12 eV, or −17 for Zr 4d and Zn 3d. A shell may have gaps between its marks, so its centre is a mean and needn't be a level. Weight in a distant band can pull a mark far out, and the centre too.", "Densities of states are of both spins, and are converged to about 5%, except beside narrow peaks and in dips. Those at the Fermi level are averaged over about 0.1 eV, so beside a steep edge they take in its tail.", "The rest of the states lies in shells that aren't named, such as most elements' outer s, or in no orbital, as between the atoms. Most metals' empty p shells aren't projected on, so their neighbours' counts and shares take in part of that weight.", "These states are calculated without spin–orbit coupling, which would split Pt 5d."], "structure": {"cell": {"a": 3.499, "c": 8.523}, "sites": [["Zr", "1a", 0, 0, 0], ["Zr", "1b", 0.5, 0.5, 0.481], ["Pt", "1a", 0, 0, 0.3326], ["Pt", "1a", 0, 0, 0.6723], ["Pt", "1b", 0.5, 0.5, 0.1355], ["Zn", "1b", 0.5, 0.5, 0.811]], "relaxed_in": "r²SCAN", "starting_structure": "a calculated one from the Open Quantum Materials Database"}, "values": {"filled_shells": {"Zr 4d": {"electrons_per_atom": 3.1, "centre_eV": -3.14, "lower_mark_eV": -5.8, "upper_mark_eV": -0.6}, "Pt 5d": {"electrons_per_atom": 9.0, "centre_eV": -3.63, "lower_mark_eV": -5.3, "upper_mark_eV": -2.0}, "Zn 3d": {"electrons_per_atom": 9.9, "centre_eV": -7.7, "lower_mark_eV": -7.8, "upper_mark_eV": -7.3}}, "states_at_the_fermi_level_per_eV_per_atom": 0.37, "mean_states_per_eV_per_atom_in_ranges_from_the_fermi_level": {"−1.5 to 0 eV": 0.44, "−0.3 to 0 eV": 0.36, "0 to 0.3 eV": 0.37, "0 to 1.5 eV": 0.51}, "shares_at_the_fermi_level_percent": {"Zr 4d": 49, "Pt 5d": 19, "the rest": 32}, "states_at_the_fermi_level_per_eV_per_atom_of_its_element": {"Zr 4d": 0.54, "Pt 5d": 0.14, "Zn 3d": 0.003}}, "ground_state": {"method": "r²SCAN", "program": "our DFT code", "energy_above_hull_meV_per_atom": 40, "magnetic_order": "none"}, "notes_on_the_results": {"notes": ["Within 1.5 eV of the Fermi level the density of states, per eV and atom and averaged over about 0.1 eV, is highest (1.21) at +1.30 eV. Within 1.5 eV of the Fermi level it is lowest (0.27) at +0.65 eV."]}, "run_times": {"this_property": ["Our DFT code, r²SCAN single point with density of states (6 atoms, 400 k-points, 2,888-point k-mesh for the density of states): 63 s on 4 vCPUs (AMD EPYC)."]}}